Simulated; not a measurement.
{"material": "amorphous SiO₂/largely crystalline HfO₂ with an oxide layer of 50% Al and 50% Ra", "family": "dipole layers between amorphous silica and largely crystalline hafnia", "design": {"dopant": "Ra", "codopant": "Al", "share": 50}, "added_cations_1e14_per_cm2": {"Al": 3.63, "Ra": 3.63}, "method": "Learned potentials made this structure. NEP89 quenched the two films, and PET-MAD relaxed them, and then, with every mass set to 25 u, melted the middle of the stack at 5000 K, held it at 3200 K for 4.5 ps, cooled it to 1400 K in 9 ps and then to 100 K, and relaxed it. r²SCAN at 500 eV (PAW, Γ point, dipole correction) then relaxed it for up to 12 steps, towards 0.12 eV/Å. Atoms tagged 0 stayed where the potentials put them, and those tagged 2 moved as one body. The undoped stacks' and crystalline oxides' values were calculated beforehand in the DFT code, with the same PAW files. A threshold shift is the vacuum step of a blank, which is the same stack with a layer of HfO₂, less this stack's.", "check_against_measurements": "This method missed its check: for six elements, differences between mean shifts were 0.32 V off, where 0.25 was allowed and predicting no change gives 0.44. That supports a large change's direction, and not its size. The other quantities are unchecked. Measured with Al alone, in other stacks: +40 mV for each 10¹⁴/cm² (Suarez-Segovia et al., IEEE Electron Device Letters), and +0.12 V for 0.56 nm of its oxide (Zheng et al., IEEE Transactions on Electron Devices, 2022). No measured shift was compared for Ra.", "limits": "There is no silicon channel, gate metal or fixed charge, and the layer was put at the interface by hand. The potentials have no explicit long-range electrostatics. PET-MAD's energies favour large dipoles more than r²SCAN's do, so it probably exaggerates differences between layers. The slab's free faces can set its gap. The melt's height is fixed by an assumed volume for each oxide, which the added thickness mostly repeats.", "note": "This is one small glass. Its step scatters from glass to glass by 0.6 to 1.2 V, depending on the layer, so only the mean of many is a prediction. A state's shares are as the DFT code divides it among the atoms, and another division would give other shares.", "zero_of_the_shifts": "The blank only adds HfO₂ to HfO₂, which should shift nothing, yet its vacuum step lies 0.26 ± 0.05 V from that of the stack with no layer, for an unknown cause. So the zero of these shifts is unsure by about that much, and those from the blank were mostly more negative than the measured ones.", "threshold_shift_of_all_cells_V": {"mean": -0.494, "standard_error": 0.077, "cells": 127, "mean_from_the_stack_with_no_layer": -0.227}, "r2SCAN": {"vacuum_step_hafnia_less_silica_eV": -1.659, "slab_gap_eV": 4.18, "highest_filled_state_shares": {"Si": 0.0, "O": 0.92, "Hf": 0.04, "Al": 0.0, "Ra": 0.04}, "lowest_empty_state_shares": {"Si": 0.0, "O": 0.4, "Hf": 0.6, "Al": 0.0, "Ra": 0.0}, "threshold_shift_V": -0.273, "largest_force_left_eV_per_angstrom": 0.053, "dopants": {"Al": {"effective_coordination_number": 3.99, "oxygen_bond_angstrom": 1.759, "share_of_its_oxygens_on_Si": 0.56, "share_of_its_oxygens_on_Hf": 0.38}, "Ra": {"effective_coordination_number": 6.29, "oxygen_bond_angstrom": 2.803, "share_of_its_oxygens_on_Si": 0.48, "share_of_its_oxygens_on_Hf": 0.52}}, "Si_O_Si_bridges": 43, "oxygens_on_one_Si": 10, "O_O_bonds": 0}, "structure_from_the_learned_potentials": {"cell_angstrom": [10.5, 10.5, 29.0], "elements": "Si O O O O Si Si O O O Si O Si O O Si Si O Si Si O O O O O O O Si O O Si O O O O O O O Si O Si Si O O Si O Si O O O O Si O O O O Si O O O Si O O Si O O Si O O Si Si Si O Hf Hf O O O O O O O O Hf O Hf O O O O O Hf O Hf O Hf O O O O O Hf Hf O O Hf Hf O O O O O Hf Hf O O O O Hf Hf O O O O Hf Hf O O O O Hf Hf O O Hf Hf O Hf Hf O O O Hf O Al O Ra Ra O Ra O O Al O O O Al O Al O Ra O", "tags": "000001011011011100101010101100101100001101100101011011011110000110100100221222121111112221212121122121112212111222111122122112111222222112212211111111111111111111", "positions_angstrom": [[2.89, 8.423, 5.675], [7.888, 6.806, 6.024], [8.286, 2.009, 7.002], [9.665, 8.575, 5.527], [4.387, 8.602, 5.1], [10.076, 9.911, 12.167], [6.776, 9.222, 8.557], [2.709, 4.288, 10.795], [6.425, 7.942, 12.359], [8.072, 8.752, 7.693], [10.432, 10.44, 15.279], [7.469, 2.376, 12.163], [1.938, 3.24, 6.742], [7.025, 0.479, 8.997], [5.005, 2.473, 12.975], [8.94, 5.614, 9.876], [1.843, 8.073, 8.216], [3.144, 2.26, 6.263], [2.509, 5.201, 12.129], [1.388, 6.0, 6.217], [5.593, 2.343, 10.373], [4.971, 0.527, 5.51], [6.468, 4.821, 12.241], [1.742, 9.541, 5.318], [8.233, 4.237, 10.364], [8.966, 5.626, 8.212], [8.038, 6.846, 10.394], [7.785, 3.975, 11.894], [0.643, 9.047, 7.675], [0.4, 2.81, 6.438], [0.314, 1.549, 10.013], [2.182, 4.626, 5.979], [10.197, 5.837, 10.984], [8.984, 4.451, 12.9], [7.006, 9.18, 5.265], [5.868, 2.868, 5.954], [1.496, 6.551, 7.749], [10.315, 5.756, 5.92], [2.259, 8.318, 11.397], [6.5, 8.677, 10.002], [8.16, 8.385, 6.099], [5.92, 1.795, 11.831], [8.727, 9.034, 11.812], [10.125, 0.452, 6.048], [8.85, 5.644, 6.588], [1.98, 1.601, 10.124], [0.329, 9.528, 6.137], [2.112, 8.313, 9.776], [4.987, 1.571, 8.014], [10.1, 0.598, 11.071], [3.572, 9.026, 11.98], [9.874, 1.693, 7.019], [0.547, 8.959, 15.192], [5.95, 0.216, 12.017], [2.157, 7.042, 5.24], [2.323, 6.762, 11.833], [7.501, 8.124, 11.182], [0.246, 3.183, 10.292], [3.728, 5.024, 13.167], [5.635, 9.435, 7.43], [4.702, 1.822, 6.421], [6.578, 3.609, 8.316], [3.113, 8.473, 7.292], [10.222, 5.481, 12.618], [9.989, 0.157, 13.652], [1.97, 3.516, 8.327], [1.865, 3.252, 9.901], [10.328, 1.296, 8.504], [8.047, 4.34, 6.124], [6.221, 1.939, 8.943], [7.188, 3.207, 6.846], [5.518, 9.542, 5.817], [3.394, 2.019, 22.072], [10.394, 0.549, 23.466], [5.082, 7.015, 18.315], [6.89, 2.019, 22.077], [5.139, 4.506, 23.842], [5.145, 6.948, 23.893], [5.38, 2.189, 16.433], [5.146, 9.756, 23.839], [3.275, 3.103, 18.22], [3.071, 5.905, 18.488], [7.254, 0.373, 18.236], [3.411, 9.895, 19.698], [5.148, 0.475, 19.851], [3.454, 4.443, 19.818], [10.391, 4.547, 21.885], [10.388, 7.27, 22.08], [10.399, 9.798, 21.881], [1.705, 0.66, 19.746], [1.647, 9.753, 23.836], [8.892, 7.367, 18.401], [3.391, 4.548, 21.887], [4.962, 1.899, 18.425], [10.392, 2.022, 22.079], [6.855, 4.502, 19.729], [10.027, 0.969, 18.547], [3.392, 7.268, 22.083], [8.64, 4.506, 23.841], [8.7, 8.852, 20.109], [6.896, 7.266, 22.074], [1.469, 1.766, 17.989], [1.659, 7.369, 18.305], [1.676, 8.598, 20.187], [1.646, 1.695, 23.889], [3.395, 0.549, 23.464], [6.718, 3.666, 16.561], [8.638, 6.951, 23.9], [5.36, 9.349, 14.328], [8.319, 2.534, 16.401], [8.642, 3.342, 20.279], [3.398, 9.793, 21.882], [6.892, 5.8, 23.469], [8.64, 3.136, 22.368], [5.013, 3.185, 20.216], [9.043, 10.486, 16.102], [1.408, 6.816, 16.363], [0.452, 3.462, 17.986], [6.891, 0.551, 23.468], [8.642, 8.386, 22.365], [6.917, 8.057, 18.319], [1.64, 4.503, 23.841], [8.646, 9.759, 23.833], [6.382, 5.365, 17.659], [10.273, 4.358, 19.668], [1.642, 8.384, 22.365], [3.396, 0.578, 17.894], [5.09, 8.486, 20.151], [6.729, 2.966, 18.475], [5.14, 1.7, 23.895], [5.141, 3.138, 22.367], [5.145, 8.384, 22.366], [1.636, 6.945, 23.895], [6.893, 9.796, 21.884], [10.387, 5.799, 23.471], [6.759, 9.641, 19.703], [1.622, 3.642, 20.297], [1.643, 3.137, 22.365], [3.389, 5.798, 23.472], [0.026, 8.704, 18.184], [8.64, 1.699, 23.894], [6.893, 4.544, 21.886], [0.057, 9.934, 19.788], [8.433, 5.71, 19.395], [10.492, 7.299, 15.379], [5.88, 4.462, 14.89], [7.045, 0.814, 14.568], [3.036, 4.816, 15.872], [1.015, 0.936, 16.065], [6.82, 7.007, 14.868], [5.178, 5.711, 19.909], [1.154, 4.729, 12.913], [5.246, 4.178, 13.275], [0.254, 6.254, 19.114], [3.418, 8.479, 18.224], [4.641, 7.004, 16.367], [5.189, 9.232, 12.579], [10.116, 6.631, 13.768], [8.641, 1.129, 17.449], [0.925, 9.024, 12.047], [3.249, 9.4, 15.679], [9.082, 7.052, 16.44]]}, "structure_after_r2SCAN": {"cell_angstrom": [10.5, 10.5, 29.0], "elements": "Si O O O O Si Si O O O Si O Si O O Si Si O Si Si O O O O O O O Si O O Si O O O O O O O Si O Si Si O O Si O Si O O O O Si O O O O Si O O O Si O O Si O O Si O O Si Si Si O Hf Hf O O O O O O O O Hf O Hf O O O O O Hf O Hf O Hf O O O O O Hf Hf O O Hf Hf O O O O O Hf Hf O O O O Hf Hf O O O O Hf Hf O O O O Hf Hf O O Hf Hf O Hf Hf O O O Hf O Al O Ra Ra O Ra O O Al O O O Al O Al O Ra O", "tags": "000001011011011100101010101100101100001101100101011011011110000110100100221222121111112221212121122121112212111222111122122112111222222112212211111111111111111111", "positions_angstrom": [[2.89, 8.423, 5.675], [7.888, 6.806, 6.024], [8.286, 2.009, 7.002], [9.665, 8.575, 5.527], [4.387, 8.602, 5.1], [10.029, 9.555, 12.086], [6.776, 9.222, 8.557], [2.88, 3.962, 10.776], [6.315, 7.686, 12.27], [8.072, 8.752, 7.693], [10.178, 9.806, 15.222], [7.465, 1.948, 11.975], [1.938, 3.24, 6.742], [7.011, 0.437, 9.02], [4.996, 2.154, 12.891], [8.891, 5.39, 9.856], [1.843, 8.073, 8.216], [3.144, 2.26, 6.263], [2.626, 4.939, 12.051], [1.388, 6.0, 6.217], [5.537, 2.246, 10.348], [4.971, 0.527, 5.51], [6.648, 4.437, 12.3], [1.742, 9.541, 5.318], [8.272, 3.934, 10.258], [8.966, 5.626, 8.212], [7.921, 6.524, 10.448], [7.881, 3.537, 11.795], [0.643, 9.047, 7.675], [0.4, 2.81, 6.438], [0.425, 1.309, 9.997], [2.182, 4.626, 5.979], [10.17, 5.554, 10.924], [9.201, 3.798, 12.7], [7.006, 9.18, 5.265], [5.868, 2.868, 5.954], [1.496, 6.551, 7.749], [10.315, 5.756, 5.92], [2.196, 8.037, 11.365], [6.495, 8.474, 9.897], [8.16, 8.385, 6.099], [5.866, 1.484, 11.714], [8.641, 8.809, 11.652], [10.125, 0.452, 6.048], [8.85, 5.644, 6.588], [2.094, 1.358, 9.896], [0.329, 9.528, 6.137], [2.089, 8.275, 9.769], [4.987, 1.571, 8.014], [10.287, 0.259, 11.017], [3.422, 8.775, 12.056], [9.874, 1.693, 7.019], [0.243, 8.312, 15.128], [5.775, -0.096, 11.85], [2.157, 7.042, 5.24], [2.404, 6.453, 11.59], [7.402, 7.87, 11.115], [0.411, 2.907, 10.431], [3.838, 4.786, 13.098], [5.635, 9.435, 7.43], [4.702, 1.822, 6.421], [6.578, 3.609, 8.316], [3.113, 8.473, 7.292], [10.237, 5.044, 12.511], [9.878, -0.305, 13.601], [1.97, 3.516, 8.327], [1.968, 3.02, 9.855], [10.328, 1.296, 8.504], [8.047, 4.34, 6.124], [6.224, 1.921, 8.935], [7.188, 3.207, 6.846], [5.518, 9.542, 5.817], [2.994, 1.178, 21.958], [9.993, -0.292, 23.351], [4.697, 6.235, 18.232], [6.489, 1.178, 21.963], [4.738, 3.665, 23.728], [4.744, 6.107, 23.779], [5.014, 1.619, 16.323], [4.745, 8.915, 23.724], [2.905, 2.349, 18.092], [2.716, 5.118, 18.368], [6.924, -0.404, 18.127], [3.044, 9.106, 19.573], [4.795, -0.334, 19.699], [3.057, 3.643, 19.694], [9.99, 3.706, 21.771], [9.988, 6.429, 21.966], [9.999, 8.957, 21.767], [1.346, -0.161, 19.666], [1.246, 8.912, 23.722], [8.542, 6.565, 18.304], [2.991, 3.707, 21.772], [4.6, 1.141, 18.285], [9.991, 1.181, 21.965], [6.46, 3.73, 19.645], [9.684, 0.185, 18.476], [2.992, 6.427, 21.968], [8.239, 3.666, 23.727], [8.327, 8.03, 20.01], [6.496, 6.425, 21.96], [1.125, 1.028, 17.949], [1.307, 6.567, 18.165], [1.293, 7.777, 20.092], [1.246, 0.854, 23.774], [2.994, -0.292, 23.349], [6.426, 2.999, 16.521], [8.238, 6.11, 23.786], [5.199, 8.985, 14.276], [8.019, 1.848, 16.41], [8.256, 2.521, 20.182], [2.998, 8.952, 21.768], [6.492, 4.959, 23.355], [8.24, 2.296, 22.253], [4.594, 2.36, 20.112], [8.755, 9.828, 15.984], [1.108, 6.088, 16.234], [0.043, 2.69, 17.893], [6.491, -0.29, 23.354], [8.241, 7.545, 22.251], [6.555, 7.276, 18.2], [1.239, 3.662, 23.727], [8.246, 8.918, 23.719], [6.002, 4.617, 17.67], [9.871, 3.564, 19.552], [1.241, 7.543, 22.251], [3.034, -0.176, 17.808], [4.717, 7.68, 20.047], [6.36, 2.198, 18.415], [4.739, 0.859, 23.781], [4.741, 2.298, 22.253], [4.745, 7.544, 22.252], [1.235, 6.104, 23.78], [6.492, 8.955, 21.77], [9.987, 4.958, 23.356], [6.395, 8.844, 19.563], [1.229, 2.785, 20.182], [1.242, 2.296, 22.251], [2.989, 4.957, 23.358], [-0.344, 7.91, 18.08], [8.24, 0.858, 23.78], [6.493, 3.703, 21.772], [-0.307, 9.119, 19.678], [8.072, 4.897, 19.311], [10.207, 6.651, 15.32], [5.82, 3.943, 14.865], [6.948, 0.385, 14.379], [2.838, 4.083, 15.714], [0.748, 0.262, 16.03], [6.535, 6.605, 14.838], [4.762, 4.901, 19.86], [1.261, 4.502, 12.834], [5.306, 3.836, 13.212], [-0.116, 5.452, 18.981], [3.028, 7.712, 18.118], [4.337, 6.308, 16.295], [5.07, 8.943, 12.547], [9.886, 6.108, 13.673], [8.309, 0.39, 17.378], [0.795, 8.548, 12.031], [2.997, 8.698, 15.543], [8.788, 6.312, 16.351]]}, "run_times": ["melt and quench of 2 cells with the learned potential PET-MAD, 64 runs (162 atoms): 1,942 to 4,843 s each on 4 vCPUs (AMD EPYC, Intel Xeon).", "r²SCAN relaxation, 128 runs (162 atoms): 213 to 3,487 s each on 16 vCPUs (AMD EPYC, Intel Xeon).", "HSE06 single point, 4 runs (162 atoms): 489 to 642 s each on 16 vCPUs (AMD EPYC)."]}